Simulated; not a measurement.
{"formula": "Rb2HgSe", "space_group": "Fm-3m", "property": "refractive index and optical absorption", "method": {"name": "r²SCAN+rVV10 by independent particles, moved to HSE06's gap, without excitons, local fields, phonons or spin–orbit coupling", "program": "dft", "known_error": "In our tests on 54 crystals with direct gaps over 1.2 eV, it missed the refractive index measured below the gap by 3% on average, while Abbe numbers were about a quarter too high, and absorption near the edge was often only half the measured."}, "notes": ["If p, d or f levels of Hg form a band edge, spin–orbit coupling mixes them, which can brighten a weak or forbidden transition, though not one that parity forbids.", "The onsets share the error of HSE06's gap. In our tests on 150 semiconductors to which it gave 1 to 4 eV, HSE06 missed the measured gap by 0.3 eV on average, and was up to about 1 eV too narrow in ionic ones.", "The remaining notes are on the crystal's structure and ground state.", "The gap in r²SCAN+rVV10 is typically 20 to 30% too narrow, by our tests.", "With spin–orbit coupling a gap in r²SCAN+rVV10 is usually too narrow, so it needn't be nearer the real one than the gap without."], "caution": "Some of these results are doubtful; see the notes after them.", "values": {"refractive_index_at_long_wavelengths": 2.36, "electronic_permittivity": 5.58, "refractive_index_at_589_nm": 2.71, "abbe_number": 3.7, "onset_of_direct_absorption_at_1_per_μm_eV": 2.82, "onset_above_band_gap_eV": 0.17, "onset_of_direct_absorption_at_10_per_μm_eV": 2.86, "direct_absorption_at_589_nm_per_μm": 0, "efficiency_of_an_ideal_solar_cell_0.5_μm_thick_by_direct_absorption_percent": 6.5}, "structure": {"cell": {"a": 8.158}, "sites": [["Rb", "8c", 0.25, 0.25, 0.25], ["Hg", "4a", 0, 0, 0], ["Se", "4b", 0.5, 0.5, 0.5]], "relaxed_in": "r²SCAN+rVV10", "starting_structure": "a calculated one from the Alexandria database"}, "ground_state": {"method": "r²SCAN+rVV10", "program": "dft", "energy_above_hull_meV_per_atom": 38, "magnetic_order": "none"}, "notes_on_the_results": {"notes": ["Every transition is moved up by 0.34 eV, which makes the least direct gap 2.77 eV, as in HSE06. The band gap in HSE06 is 2.66 eV, and without phonons nothing is absorbed between the two.", "The transition across r²SCAN+rVV10's least direct gap, at L, is weak: its Kane energy 2|p|²/m is 0.16 eV, as a mean over polarisations. The first transition at that point whose mean Kane energy is 1 eV or more lies 0.37 eV higher. But absorption is strong just above that gap, so the transition across the least direct gap doesn't describe the edge.", "Up to 10 eV, the mean ε₂, smoothed by 0.1 eV, has peaks of 8.7 at 3.0 eV, 13 at 3.4 eV, 5.3 at 6.9 eV and 4.0 at 8.4 eV.", "Sunlight (AM1.5G) offers 4.4 mA/cm² above the band gap of 2.66 eV, of which a film 500 nm thick on a mirror, with no reflection at its front, absorbs 3.0 by direct transitions. With only the radiative loss of a perfect absorber with that gap, a film's efficiency would be 6.5%.", "Spin–orbit coupling, which is left out, narrows the least direct gap by 0.28 eV, and may move the onsets by as much. The Abbe number would be lower, with the edge so near to blue light."]}, "run_times": {"this_property": ["HSE06 single point with band energies (4 atoms, 4×4×4 k-mesh, bands at 4 k-points): 9 s on 16 vCPUs (Intel Xeon).", "r²SCAN+rVV10 single point with independent-particle optics (4 atoms, 5×5×5 k-mesh, 51 bands, k·p interpolation between the k-points): 22 s on 4 vCPUs (Intel Xeon).", "r²SCAN+rVV10 single point with independent-particle optics (4 atoms, 5×5×5 k-mesh, 1 k-point for the optics, 9 empty bands): 14 s on 4 vCPUs (Intel Xeon).", "Together these used 4.8 vCPU-minutes."]}}